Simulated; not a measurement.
{"formula": "RbSm(CO3)2", "space_group": "C2/c", "property": "surface energy and band edges", "of": {"face": "(1 1 -1)", "termination": "O (out of CO2), with CO (out of CO2) at 1.05 Å and Rb at 1.25 Å beneath it as cut"}, "method": {"name": "r²SCAN on a slab", "program": "our DFT code"}, "notes": ["The cut isn't flat, but goes round some atoms.", "The cut breaks 15.2 Rb–O (2.88 to 3.37 Å) and 7.6 Sm–O (2.42 to 2.54 Å) bonds per nm², for the two new faces together.", "The slab is bare and stoichiometric. A learned potential (PET-OMat) chose its cut and starting positions, from which r²SCAN relaxed it.", "The remaining notes are on the crystal's structure and ground state.", "Sm is calculated as trivalent, with its 4f electrons held in the core, so their moment and levels are left out. Its PAW file is pslibrary's, regenerated with an added f projector that was set by agreement with VASP.", "Sm's empty 4f level may really lie below the conduction band, and narrow the gap.", "The gap in r²SCAN is usually too narrow, unless a real 4f level lies inside it."], "caution": "Some of these results are doubtful; see the notes after them.", "values": {"surface_energy_J_per_m2": null, "ionisation_energy_eV": null, "electron_affinity_eV": null}, "structure": {"cell": {"a": 8.803, "b": 9.589, "c": 7.154, "beta": 111.08}, "sites": [["Rb", "4e", 0, 0.1159, 0.25], ["Sm", "4e", 0, 0.5982, 0.25], ["C", "8f", 0.2279, 0.3786, 0.2531], ["O", "8f", 0.0865, 0.3829, 0.107], ["O", "8f", 0.1738, 0.2212, 0.73], ["O", "8f", 0.2407, 0.0212, 0.6198]], "relaxed_in": "r²SCAN", "starting_structure": "a calculated one from the Materials Project", "slab": {"atoms": 40, "thickness_A": 10.7, "surface_cell": {"a": 6.51, "b": 8.42, "gamma": 105.8}}}, "ground_state": {"method": "r²SCAN", "program": "our DFT code", "energy_above_hull_meV_per_atom": 0, "magnetic_order_without_4f_moments": "none"}, "notes_on_the_results": {"notes": ["More than 3.5 Å below the face, neighbouring atoms move 0.5 Å against each other as the slab relaxes, so it may no longer be a piece of this crystal. So its figures are unreliable, and none is given as a value."], "on_the_method": {"known_error": "None applies, since it gives no value."}}, "run_times": {"this_property": ["The learned potential PET-OMat, first guess at the structure, which DFT may not use (20 atoms): 11 s on 4 vCPUs (AMD EPYC).", "The learned potential PET-OMat, screening and relaxations of candidate slabs, 3 runs (at most 128 atoms): from 3.1 min (1 face) to 16 min (13 faces) on 16 vCPUs (AMD EPYC), summing to 24 min.", "Our DFT code, r²SCAN relaxation in a fixed cell, 7 runs (cell with vacuum): from 20 s (40 atoms, 9 k-points, 6 steps) to 2.1 min (40 atoms, 6 k-points, 20 steps) on 16 vCPUs (Intel Xeon), summing to 5.7 min.", "Our DFT code, r²SCAN single point, 7 runs (cell with vacuum): from 14 s (40 atoms, 12 k-points) to 49 s (60 atoms, 12 k-points) on 16 vCPUs (Intel Xeon), summing to 3.2 min.", "Our DFT code, r²SCAN single point, 6 runs: from 13 s (20 atoms, 48 k-points) to 50 s (40 atoms, 4 k-points, cell with vacuum) on 4 vCPUs (Intel Xeon), summing to 3.2 min.", "Our DFT code, r²SCAN single point with band energies, 3 runs (60 atoms, bands at 20 k-points, cell with vacuum): from 50 s (12 k-points) to 64 s (16 k-points) on 16 vCPUs (Intel Xeon), summing to 2.8 min.", "Our DFT code, r²SCAN single point with band energies, 2 runs (20 atoms, bands at 1 k-point): 17 s (18 k-points) and 23 s (45 k-points) on 4 vCPUs (Intel Xeon).", "Our DFT code, HSE06 single point with band energies (20 atoms, 18 k-points, bands at 1 k-point): 49 s on 16 vCPUs (Intel Xeon).", "Our DFT code, HSE06 single point, 3 runs (40 atoms, 4 k-points, cell with vacuum): 7.0 to 12 min each on 16 vCPUs (Intel Xeon), summing to 29 min.", "Together these used 18 vCPU-hours.", "These runs were for 4 cuts of its faces together."]}}